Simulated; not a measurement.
{"formula": "Fe2Pd9Zn", "space_group": "P4/mmm", "property": "electric field gradients and quadrupole couplings", "method": {"name": "r²SCAN", "program": "our DFT code", "known_error": "In our tests on 74 crystals, none a known magnet or with a U, 83 quadrupole couplings lay typically 10% from the measured ones, but small ones can be far off, and in four salts with nearly degenerate d orbitals Fe's Mössbauer splittings were mostly 1.6 to 3 times too large."}, "notes": ["The gradients are for atoms at rest. Vzz is the tensor's principal value of largest size. A coupling is the size of eQVzz/h, for the isotope's tabulated quadrupole moment Q (Stone, IAEA, INDC(NDS)-0833, 2021). A site's number counts its element's sites in the structure's order.", "At Pd1, Pd2, Pd3 and Pd4, a coarser mesh of k-points may change the gradient by up to a quarter, or by 0.04 × 10²¹ V/m² where it is small.", "The gradients are those of the magnetic state, whose order, uneven filling of the orbitals or slight distortion can give a site a gradient or an asymmetry that the structure's symmetry forbids. Where it makes a site's atoms differ, the largest is given. An NQR line leaves out the hyperfine field of that order, which would split it.", "The remaining notes are on the crystal's structure and ground state.", "r²SCAN puts the magnetic metals Cr, Fe and Co too low in energy beside many of their compounds, so one that has been made can seem unstable, most of all where that element is among its competing phases.", "r²SCAN can give a metal moments that are too large, or that the real one lacks, and can choose the wrong order."], "caution": "Some of these results are doubtful; see the notes after them.", "structure": {"cell": {"a": 3.865, "c": 11.587}, "sites": [["Fe", "2g", 0, 0, 0.3302], ["Pd", "1c", 0.5, 0.5, 0], ["Pd", "2e", 0, 0.5, 0.5], ["Pd", "2h", 0.5, 0.5, 0.335], ["Pd", "4i", 0, 0.5, 0.1695], ["Zn", "1a", 0, 0, 0]], "relaxed_in": "r²SCAN", "starting_structure": "a calculated one from the Alexandria database"}, "values": {"sites": {"Fe": {"Vzz_1e21_V_per_m2": null}, "Pd1": {"Vzz_1e21_V_per_m2": -2.26, "asymmetry": 0.0, "isotope": "105Pd", "quadrupole_coupling_size_MHz": 36.1, "highest_NQR_line_MHz": 10.8}, "Pd2": {"Vzz_1e21_V_per_m2": -2.18, "asymmetry": 0.19, "isotope": "105Pd", "quadrupole_coupling_size_MHz": 34.7, "highest_NQR_line_MHz": 10.4}, "Pd3": {"Vzz_1e21_V_per_m2": -2.63, "asymmetry": 0.0, "isotope": "105Pd", "quadrupole_coupling_size_MHz": 42.0, "highest_NQR_line_MHz": 12.6}, "Pd4": {"Vzz_1e21_V_per_m2": -2.99, "asymmetry": 0.22, "isotope": "105Pd", "quadrupole_coupling_size_MHz": 47.7, "highest_NQR_line_MHz": 14.2}, "Zn": {"Vzz_1e21_V_per_m2": 0.39, "asymmetry": 0.0, "Vzz_axis": "along c", "isotope": "67Zn", "quadrupole_coupling_size_MHz": 1.14, "highest_NQR_line_MHz": 0.343}}}, "ground_state": {"method": "r²SCAN", "program": "our DFT code", "energy_above_hull_meV_per_atom": 23, "magnetic_order": "ferromagnetic"}, "notes_on_the_results": {"notes": ["In 10²¹ V/m², Vzz comes out as −0.02 (asymmetry 0.00) at Fe. That isn't given as a value, since it changes much with the k-points.", "The gradient at Pd1, Pd2, Pd3 and Pd4 is what is left of large parts that cancel. In our repeats of gradients over 0.3 × 10²¹ V/m² that passed our other checks, our DFT code's and VASP's sizes differed by over a quarter at 3 of 36 sites of Pd and 12 of 55 of Pt."]}, "run_times": {"this_property": ["Our DFT code, r²SCAN single point with electric field gradients, 2 runs (12 atoms, spin-polarised): 30 s (486 k-points) and 59 s (1,152 k-points) on 16 vCPUs."]}}